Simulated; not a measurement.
{"formula": "BaCa2Si3O9", "space_group": "P-1", "property": "point defect", "of": {"defect": "La on Ca's site", "site": ["Ca", "2i", 0.2749, 0.2208, 0.4891]}, "method": {"name": "HSE06 supercell at one k-point, with the atoms held where r²SCAN left them after a search in PBEsol, and corrected for its size", "program": "VASP 6.6.1, with our DFT code for the band gap and the permittivities, and pydefect 0.10.1 for the correction"}, "notes": ["Charges from +1 to −1 were calculated, in a supercell of 90 atoms whose images lie 10.5 Å apart. There, at one mean-value k-point, away from Γ, VASP relaxed twelve defect structures with PBEsol, and then, with r²SCAN, the best at each charge that the defect held. A relaxation stops, often at its first step in the second functional, once it is predicted to gain under 4 meV more in the first or 8 meV in the second, and that gain is counted. One that runs out of steps may have up to 50 meV left. The size correction (after Kumagai and Oba) uses a static permittivity of 8.8 to 12.1 by axis. Of two sites it is on the one that is lowest at a charge of +1, by 0.26 eV in PBEsol. Its other charges were started only there, and on another site its levels may differ.", "Where La has a partly filled d or f shell, its levels are less sure, since its structures and spins come from semilocal functionals, and a hybrid too can misplace such a shell.", "This La has its usual valence at a charge of +1, so at −1 the last electrons may be trapped on the host's atoms beside it. Only the nearest neighbours are listed, so longer bonds may be left out.", "The remaining notes are on the crystal's structure and ground state.", "The gap in r²SCAN is typically 20 to 30% too narrow, by our tests."], "caution": "Some of these results are doubtful; see the notes after them.", "values": {"host_band_gap_eV": 6.51, "stable_charges": null, "transition_levels": [{"charges": "+1/-1", "above_valence_band_eV": null, "below_conduction_band_eV": null}]}, "structure": {"cell": {"a": 6.693, "b": 6.759, "c": 9.622, "alpha": 88.28, "beta": 69.79, "gamma": 77.73}, "sites": [["Ba", "2i", 0.1691, 0.4515, 0.1514], ["Ca", "2i", 0.2261, 0.9379, 0.8277], ["Ca", "2i", 0.2749, 0.2208, 0.4891], ["Si", "2i", 0.2306, 0.7351, 0.4809], ["Si", "2i", 0.2917, 0.9413, 0.1951], ["Si", "2i", 0.3766, 0.4036, 0.7764], ["O", "2i", 0.0385, 0.6407, 0.5866], ["O", "2i", 0.138, 0.8618, 0.3548], ["O", "2i", 0.1534, 0.0087, 0.0892], ["O", "2i", 0.2275, 0.601, 0.8755], ["O", "2i", 0.2337, 0.2669, 0.7366], ["O", "2i", 0.337, 0.8729, 0.5557], ["O", "2i", 0.4001, 0.1134, 0.2328], ["O", "2i", 0.4252, 0.5454, 0.3722], ["O", "2i", 0.4826, 0.7298, 0.1242]], "relaxed_in": "r²SCAN", "starting_structure": "a measured one from the Crystallography Open Database"}, "ground_state": {"method": "r²SCAN", "program": "our DFT code", "energy_above_hull_meV_per_atom": 0, "magnetic_order": "none"}, "notes_on_the_results": {"notes": ["VASP then ran HSE06 on three of the defect's structures and on the perfect cell, with the atoms held. Those are the states that were stable in r²SCAN or might become so, with any other spin that lay lowest in PBEsol but that neither of the two could hold, and the hybrid hasn't tested any other charge. The valence-band top is the perfect cell's highest level, moved by r²SCAN's step from its k-point to the true top, and the gap of 6.5 eV is HSE06's by our DFT code.", "The study in r²SCAN has these doubts. At a charge of 0 the electron settles on La, whose empty 4f levels r²SCAN puts too low, so that charge's energy and levels aren't settled. The hybrid ran only on its structures, so a level beside a charge of 0 isn't settled here either.", "As the Fermi level rises through the gap, the defect's charge seems to go from +1 to −1. (+1/−1) isn't settled: at a charge of 0, the study in r²SCAN, with self-interaction taken out, traps its electron, and the hybrid binds it less than that study does, and by under 0.6 eV if at all, on a structure from that study. Whatever that state's energy, the charges +1 and −1 cross 5.84 eV above the valence-band top and 0.67 eV below the conduction-band bottom, so the donor level is at least that deep. The charge of −1 may not be stable at all, since the state at a charge of 0 may lie lower.", "Counting from the valence-band top, the study from r²SCAN's energies, in the same gap, has (+1/0) at 4.97 eV. That study's energy at a charge of 0 isn't plain r²SCAN's, whose self-interaction tends to spread a carrier. The trapped electron's energy is taken from its orbital, as calculated in the same structure without that carrier. Not all of that study's levels are settled.", "At a charge of +1, it has 8 O at 2.39 to 2.73 Å, where Ca had 7 O at 2.32 to 2.82 Å. At a charge of −1, it has 8 O at 2.47 to 2.79 Å and 1 Si at 2.82 Å, where Ca had 8 O at 2.32 to 2.94 Å, and lies 0.3 Å off the site.", "With self-interaction taken out, the study in r²SCAN traps an electron 1.54 eV from the conduction-band bottom, at a charge of 0. Methods can differ by half an eV or more on such a carrier, even on one structure.", "These further numbers aren't settled. A state at a charge of 0 isn't counted, since a carrier is bound less than in r²SCAN with its self-interaction taken out. If it is counted, then by HSE06's own states, at +1, 0 and −1, (+1/0) lies 0.24 eV inside the conduction band.", "No starting structure put a second electron into the first one's distortion, so a state with two may lie lower than any here, which would deepen its level or add one.", "HSE06 often makes so wide a gap too narrow, by a few tenths of an eV or, in the widest, by over 2 eV, so levels may lie further from one edge or both than is given, and one just inside the true gap may be missed."], "on_the_method": {"known_error": "Twenty donors' levels were 0.13 eV from measured ones on average, but the eight deeper than 0.1 eV were 0.3 off and the worst 1.2."}}, "run_times": {"this_property": ["Our DFT code, r²SCAN single point (30 atoms, 24 k-points): 13 s on 4 vCPUs (AMD EPYC).", "Our DFT code, HSE06 single point with band energies (30 atoms, 18 k-points, bands at 3 k-points): 3.0 min on 16 vCPUs (AMD EPYC).", "Our DFT code, r²SCAN single point with band energies (30 atoms, 60 k-points, bands at 4 k-points): 13 s on 16 vCPUs (AMD EPYC).", "Our DFT code, r²SCAN DFPT Γ-point phonons, permittivity and Born charges with their ground state (30 atoms, 24 k-points, further k-points of its own for the field's response): 80 s on 16 vCPUs (AMD EPYC).", "pydefect, finite-size charge corrections, 19 runs: 2 to 3 s each on 4 vCPUs (AMD EPYC), summing to 42 s.", "Its runs, timed or not, include those on the perfect crystal, and the semilocal search for the defect's structures."]}}